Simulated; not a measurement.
{"formula": "Na3AlP2", "space_group": "Ibam", "property": "large polarons", "method": {"name": "r²SCAN, by Fröhlich's model and Feynman's solution of it, from the band masses, the Born charges and the vibrations at Γ", "program": "dft", "known_error": "In our tests on six simple semiconductors and halides, the electrons' coupling lay within 20% of the value that follows from measurements in five (listed by Devreese, arXiv:cond-mat/0004497) and was half of it in CuCl (whose measured phonon we took from memory), and holes, edges of d or f bands and compounds of Pb, Bi or Po weren't tested."}, "notes": ["Masses are in electron masses, at the polar phonons' energy from each band edge, and α is the Fröhlich coupling. The model leaves out short-range forces, which can trap a carrier whatever its α.", "Here k is in the reciprocal vectors of the cell that is given.", "The remaining notes are on the crystal's structure and ground state.", "The gap in r²SCAN is typically 20 to 30% too narrow, by our tests."], "caution": "Some of these results are doubtful; see the notes after them.", "values": {"electron_frohlich_coupling": 1.72, "electron_polaron_binding_meV": 47, "electron_polaron_mass_m_e": 0.69, "hole_frohlich_coupling": null, "hole_polaron_binding_meV": null, "hole_polaron_mass_m_e": null, "mean_longitudinal_polar_phonon_meV": 27}, "structure": {"cell": {"a": 6.758, "b": 13.198, "c": 6.003}, "sites": [["Na", "4a", 0, 0, 0.25], ["Na", "8j", 0.1881, 0.3091, 0], ["Al", "4b", 0.5, 0, 0.25], ["P", "8j", 0.1975, 0.6013, 0]], "relaxed_in": "r²SCAN", "starting_structure": "a measured one from the Crystallography Open Database"}, "ground_state": {"method": "r²SCAN", "program": "dft", "energy_above_hull_meV_per_atom": 0, "magnetic_order": "none"}, "notes_on_the_results": {"notes": ["ε∞ is 5.69 and ε₀ is 14.9, and 1/ε∞ − 1/ε₀, as a mean over directions, is 0.103. The longitudinal polar modes that screen most lie between 11 and 51 meV. One mean stands for them only roughly.", "Electrons, at a point near k = (0, 1, 0.27): the conductivity mass is 0.50, and α uses ⟨√m⟩² = 0.50. Summed over the polar modes, α is 1.72, and with a mean phonon of 27 meV the length √(ħ/2mω) is 16.9 Å. The polaron is bound by 46.7 meV, and its mass is 0.69. Another valley at a point near k = (0, 0.11, 0), 0.10 eV further from the gap, is left out.", "Holes, at a point near k = (0.55, 0, 0): the conductivity mass is 1.7, and α uses ⟨√m⟩² = 2.3. Summed over the polar modes, α is 3.48, and with a mean phonon of 27 meV the length √(ħ/2mω) is 7.9 Å. The polaron is bound by 99.2 meV, and its mass is 6.7. With the band's anisotropy, the coupling is taken to add to the polaron's mass as α = 5.05 would in a round band. By direction and band, the masses run from about 0.83 to 16 or more, so one mass stands for them only roughly. None of these numbers for the holes counts as a value, since in r²SCAN another valley at a point near k = (0, 0, 0.5), or a flat stretch of the band, lies within 0.05 eV of their edge, and the model leaves that out."]}, "run_times": {"this_property": ["r²SCAN DFPT Γ-point phonons, permittivity and Born charges with their ground state (12 atoms, 48 k-points, further k-points of its own for the field's response): 27 s on 16 vCPUs (AMD EPYC).", "r²SCAN DFPT Γ-point phonons with their ground state (12 atoms, 240 k-points): 35 s on 16 vCPUs (AMD EPYC).", "r²SCAN single point with band energies, 2 runs (12 atoms, 32 k-points): 7 s (bands at 98 k-points) and 10 s (bands at 106 k-points) on 16 vCPUs (AMD EPYC).", "r²SCAN single point with band energies, 7 runs (12 atoms, 32 k-points): from 5 s to 9 s (both of those: bands at 7 k-points) on 4 vCPUs (AMD EPYC), summing to 49 s.", "Together these used 24 vCPU-minutes."]}}